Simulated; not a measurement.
{"material": "Zr₅Si₃ on ZnO(10-10)", "family": "contacts to zinc oxide and gallium oxide", "design": {"semiconductor": "ZnO", "face": "(10-10)", "contact": "Zr5Si3"}, "name": "Zr₅Si₃ on ZnO(10-10)", "semiconductor": "ZnO", "semiconductor_face": "(10-10)", "contact": "Zr5Si3", "contact_structure": "Mn₅Si₃ type", "contact_space_group": "P6_3/mcm", "spin": "none, so any magnetic order is left out", "terminating_element": null, "segregated_element": null, "method": "Periodic cells of alternating semiconductor and contact, each with two interfaces and its own orientation of the contact, which takes the strain. The learned potential PET-MAD chose each cell's endings and arrangement. Our DFT code then relaxed all but the semiconductor's middle in r²SCAN (PAW, 480 eV). A barrier joins r²SCAN's Fermi level to the bulk's HSE06 band edges through the electrostatic potential in that middle, with spin–orbit coupling in the valence edge. It and the interface energy are means of the cell's two interfaces. The interface energy is against the bulk semiconductor and the strained contact, whose strain energy is the learned potential's, at the chemical potentials given, which are in the middle of any range that is left free, and against the pure element for any added atoms. That with no reservoir has each cell at the potentials that favour it least, of those that the two crystals allow. A relaxation has settled once its forces are under 0.12 eV/Å and the next step promises under 0.03 eV, or once they are under 0.35 eV/Å and two steps have gained under 0.03 eV.", "check_against_measurements": {"summary": "This method failed its comparison with measurements on such contacts. Against published electron barriers of 28 contacts on ZnO and β-Ga₂O₃, it was 0.57 eV off (root mean square), and 0.28 eV too low on average. The difference between two contacts was 0.75 eV off, which is worse than the 0.25 eV of predicting none, as it makes barriers vary with the metal far more than measured ones do. Compounds and interface energies are unchecked. That comparison came before the search was made to favour stoichiometric faces, and a rerun of most of its cases was still worse than predicting none. The calculated gaps of ZnO and β-Ga₂O₃ are only 2.50 and 4.19 eV, against a measured 3.35 (as quoted in Allen's thesis, University of Canterbury, 2008) and 4.88 (as quoted by Mock et al., Physical Review B 96, 245205, 2017), so hole barriers are probably too low. So these values are this method's, and aren't known to be a real contact's.", "properties": {}}, "notes": ["every interface is clean and at 0 K; the search lets the outer 3 to 4 Å of each crystal mix, which for a reactive metal can take up most or all of the contact, as that may be only 11 Å thick", "the search is short and can miss the lowest arrangement, and the barriers have no image lowering or band bending", "the k-mesh is shifted to leave out the zone's centre, so states at a band's very edge aren't sampled; a negative barrier means that the Fermi level lies in the band, and its size is rough", "VASP supplied the band edges' small steps from the k-mesh to the true extrema, and the spin–orbit shift", "in choosing the cells, any more or less O than a stoichiometric face has was priced at whichever end of the semiconductor's range of chemical potentials favours it least"], "caution": "Some of these results are doubtful; see the notes after them.", "electron_barrier_eV": -0.59, "hole_barrier_eV": 3.09, "hse06_band_gap_eV": 2.5, "interface_energy_J_per_m2": -1.41, "interface_energy_with_no_reservoir_J_per_m2": -0.09, "values_are": "means over the cells", "cells_without_a_result": 0, "barrier_standard_error_eV": 0.27, "barrier_standard_error_is": "from the 0.27 eV by which such a contact's cells usually scatter", "chemical_potentials_against_the_elements_eV": {"Zn": -1.64, "O": -1.64, "Zr": -0.7, "Si": -1.17}, "cells": [{"contact_face": "(11-20)", "contact_strains_percent": [-6.2, -6.5], "area_angstrom2": 67.7, "formula": "O62Si18Zn56Zr32", "electron_barrier_eV": -0.59, "hole_barrier_eV": 3.09, "interface_energy_J_per_m2": -1.41, "rough_electron_barriers_at_the_semiconductors_upper_and_lower_faces_from_the_field_in_its_middle_eV": [-0.42, -0.75], "depth_of_the_deepest_atom_whose_bonding_differs_from_the_bulks_angstrom": 5.8, "k_mesh": [6, 2, 1], "largest_force_eV_per_angstrom": 0.05, "relaxation_settled": true, "thickest_mixed_layer_angstrom": 2.1, "contact_atoms": 50, "contact_atoms_over_3.6_angstrom_from_the_semiconductors": 26, "structure_from_the_learned_potential": {"lattice_angstrom": [[0.0, 5.226, 0.0], [-12.955, 0.0, 0.0], [3.683, 2.367, 34.099]], "species": ["Zr", "Zr", "Si", "Si", "Si", "Zr", "Si", "Si", "Zr", "Zr", "Si", "Zr", "O", "O", "Zr", "Zr", "O", "O", "O", "Zn", "Zr", "Zn", "O", "O", "Zn", "O", "Zn", "O", "Zn", "Zn", "O", "O", "O", "O", "Zn", "Zn", "Zn", "Zn", "Zn", "O", "Zn", "O", "Zn", "O", "Zn", "O", "Zn", "O", "Zn", "O", "Zn", "O", "Zn", "O", "Zn", "O", "Zn", "O", "Zn", "O", "Zn", "O", "Zn", "O", "Zn", "O", "Zn", "O", "Zn", "O", "Zn", "O", "Zn", "O", "Zn", "O", "Zn", "O", "Zn", "O", "Zn", "O", "Zn", "O", "Zn", "O", "Zn", "O", "Zn", "O", "Zn", "O", "Zn", "O", "Zn", "O", "Zn", "O", "Zn", "O", "Zn", "O", "Zn", "Zn", "Zn", "Zn", "O", "O", "O", "O", "Zn", "O", "Zn", "O", "O", "Zn", "O", "Zn", "Zn", "Zn", "O", "Zn", "Zn", "O", "O", "O", "Zr", "O", "O", "O", "O", "Zr", "O", "Zr", "Zn", "Zn", "Zr", "Si", "Zr", "Zr", "Si", "Si", "Zr", "Si", "Si", "Si", "Zr", "Zr", "Zr", "Zr", "Zr", "Zr", "Si", "Zr", "Zr", "Si", "Si", "Zr", "Zr", "Si", "Si", "Zr", "Zr", "Si", "Zr", "Zr", "Zr", "Zr"], "cartesian_positions_angstrom": [[-2.32, 2.828, -13.368], [-12.34, 2.808, -13.311], [-7.27, 0.141, -13.378], [-3.2, 0.206, -12.85], [-11.417, 0.21, -12.603], [-7.308, 2.701, -12.1], [-10.035, 2.703, -11.868], [-4.641, 2.951, -11.867], [-0.961, 0.355, -11.505], [-8.826, 5.219, -11.245], [-0.919, 2.994, -11.027], [-5.255, 0.421, -10.956], [-7.194, 1.165, -10.35], [-7.782, 3.675, -10.11], [-11.47, 4.278, -10.043], [-3.242, 2.693, -9.639], [-3.525, 0.731, -9.496], [-9.905, 0.249, -9.359], [-12.972, 0.254, -9.324], [-5.905, 3.464, -9.33], [-8.934, 2.201, -9.186], [-12.943, 2.156, -9.011], [-10.879, 2.753, -8.84], [-3.212, 3.289, -7.617], [-3.331, 0.075, -7.583], [-8.211, 1.186, -7.44], [-6.555, 0.22, -7.39], [-6.516, 3.503, -7.352], [-0.052, 5.063, -7.313], [-9.698, 4.916, -7.322], [-0.042, 3.103, -7.305], [-1.714, 0.584, -6.588], [-11.315, 0.587, -6.582], [-4.886, 0.754, -6.571], [-8.32, 3.051, -6.573], [-11.183, 2.598, -6.578], [-4.9, 2.736, -6.561], [-1.707, 2.562, -6.469], [-4.838, 0.032, -4.68], [-4.855, 3.28, -4.687], [-1.627, 0.006, -4.65], [-1.635, 3.256, -4.667], [-11.352, -0.01, -4.669], [-11.321, 3.232, -4.696], [-8.103, -0.102, -4.373], [-8.078, 3.217, -4.655], [-6.478, 2.62, -3.74], [-6.478, 0.64, -3.74], [-3.239, 2.62, -3.74], [-3.239, 0.64, -3.74], [0.0, 2.62, -3.74], [0.0, 0.64, -3.74], [-9.716, 2.62, -3.74], [-9.716, 0.64, -3.74], [-3.239, 0.008, -1.87], [-3.239, 3.253, -1.87], [0.0, 0.008, -1.87], [0.0, 3.253, -1.87], [-9.716, 0.008, -1.87], [-9.716, 3.253, -1.87], [-6.478, 0.008, -1.87], [-6.478, 3.253, -1.87], [-4.858, 2.62, -0.935], [-4.858, 0.64, -0.935], [-1.619, 2.62, -0.935], [-1.619, 0.64, -0.935], [-11.336, 2.62, -0.935], [-11.336, 0.64, -0.935], [-8.097, 2.62, -0.935], [-8.097, 0.64, -0.935], [-1.619, 0.008, 0.935], [-1.619, 3.253, 0.935], [-11.336, 0.008, 0.935], [-11.336, 3.253, 0.935], [-8.097, 0.008, 0.935], [-8.097, 3.253, 0.935], [-4.858, 0.008, 0.935], [-4.858, 3.253, 0.935], [-3.239, 2.62, 1.87], [-3.239, 0.64, 1.87], [0.0, 2.62, 1.87], [0.0, 0.64, 1.87], [-9.716, 2.62, 1.87], [-9.716, 0.64, 1.87], [-6.478, 2.62, 1.87], [-6.478, 0.64, 1.87], [0.0, 0.008, 3.74], [0.0, 3.253, 3.74], [-9.716, 0.008, 3.74], [-9.716, 3.253, 3.74], [-6.478, 0.008, 3.74], [-6.478, 3.253, 3.74], [-3.239, 0.008, 3.74], [-3.239, 3.253, 3.74], [-1.61, 2.605, 4.631], [-1.624, 0.627, 4.694], [-11.336, 2.614, 4.654], [-11.334, 0.633, 4.686], [-8.102, 2.618, 4.627], [-8.101, 0.646, 4.669], [-4.859, 2.616, 4.632], [-4.857, 0.64, 4.699], [-11.344, 5.169, 6.495], [-8.15, 5.221, 6.487], [-1.603, 5.169, 6.509], [-4.87, 5.23, 6.533], [-8.14, 3.251, 6.523], [-1.555, 3.196, 6.561], [-11.333, 3.195, 6.582], [-4.823, 3.244, 6.574], [-3.182, 2.528, 7.325], [-6.52, 0.722, 7.39], [-6.506, 2.69, 7.382], [-12.951, 0.559, 7.451], [-3.229, 0.531, 7.503], [-9.716, 2.532, 7.451], [-9.749, 0.552, 7.526], [-12.922, 2.58, 7.52], [-6.736, 0.202, 9.213], [-9.892, 5.05, 9.298], [-6.572, 3.56, 9.281], [-12.864, 0.431, 9.355], [-3.021, 0.433, 9.417], [-9.583, 3.059, 9.361], [-2.913, 2.542, 9.38], [-12.86, 2.466, 9.57], [-4.666, 3.049, 10.276], [-1.449, 4.989, 10.339], [-6.076, 1.518, 10.417], [-8.422, 0.468, 10.457], [-11.443, 5.019, 10.455], [-8.007, 2.526, 10.538], [-4.247, 4.924, 10.729], [-1.343, 3.088, 10.879], [-11.101, 2.758, 10.948], [-5.81, 1.375, 12.339], [-11.748, 5.217, 12.497], [-3.481, 2.371, 12.518], [-8.457, 5.25, 12.59], [-3.631, 4.973, 12.905], [-12.797, 2.61, 13.125], [-7.51, 2.726, 13.214], [-10.125, 2.574, 13.626], [-1.223, 5.099, 14.03], [-6.026, 5.026, 14.114], [-10.122, 5.189, 14.668], [-5.085, 2.515, 14.81], [-2.132, 2.502, 14.774], [-12.326, 3.856, 15.619], [-7.906, 3.864, 15.674], [-7.877, 1.242, 15.647], [-12.351, 1.244, 15.595], [-10.112, 2.537, 16.517], [-5.17, 5.15, 16.741], [-2.111, 5.142, 16.684], [-6.195, 2.534, 17.381], [-1.08, 2.547, 17.342], [-10.115, 5.168, 17.579], [-3.63, 2.532, 17.891], [-7.572, 5.153, 18.173], [-12.668, 5.171, 18.108], [-11.641, 2.561, 18.716], [-8.596, 2.537, 18.816], [-3.632, 5.146, 18.989], [-5.849, 3.819, 19.854], [-1.407, 3.871, 19.842], [-1.403, 1.254, 19.819], [-5.854, 1.22, 19.857]]}, "structure_relaxed_in_r2scan": {"lattice_angstrom": [[0.0, 5.226, 0.0], [-12.955, 0.0, 0.0], [3.665, 2.341, 34.112]], "species": ["Zr", "Zr", "Si", "Si", "Si", "Zr", "Si", "Si", "Zr", "Zr", "Si", "Zr", "O", "O", "Zr", "Zr", "O", "O", "O", "Zn", "Zr", "Zn", "O", "O", "Zn", "O", "Zn", "O", "Zn", "Zn", "O", "O", "O", "O", "Zn", "Zn", "Zn", "Zn", "Zn", "O", "Zn", "O", "Zn", "O", "Zn", "O", "Zn", "O", "Zn", "O", "Zn", "O", "Zn", "O", "Zn", "O", "Zn", "O", "Zn", "O", "Zn", "O", "Zn", "O", "Zn", "O", "Zn", "O", "Zn", "O", "Zn", "O", "Zn", "O", "Zn", "O", "Zn", "O", "Zn", "O", "Zn", "O", "Zn", "O", "Zn", "O", "Zn", "O", "Zn", "O", "Zn", "O", "Zn", "O", "Zn", "O", "Zn", "O", "Zn", "O", "Zn", "O", "Zn", "Zn", "Zn", "Zn", "O", "O", "O", "O", "Zn", "O", "Zn", "O", "O", "Zn", "O", "Zn", "Zn", "Zn", "O", "Zn", "Zn", "O", "O", "O", "Zr", "O", "O", "O", "O", "Zr", "O", "Zr", "Zn", "Zn", "Zr", "Si", "Zr", "Zr", "Si", "Si", "Zr", "Si", "Si", "Si", "Zr", "Zr", "Zr", "Zr", "Zr", "Zr", "Si", "Zr", "Zr", "Si", "Si", "Zr", "Zr", "Si", "Si", "Zr", "Zr", "Si", "Zr", "Zr", "Zr", "Zr"], "cartesian_positions_angstrom": [[-2.312, 2.865, -13.317], [-12.318, 2.854, -13.34], [-7.244, 0.136, -13.381], [-3.139, 0.25, -12.85], [-11.38, 0.259, -12.611], [-7.307, 2.701, -12.152], [-10.052, 2.664, -11.852], [-4.647, 2.978, -11.841], [-0.921, 0.4, -11.448], [-8.815, 5.22, -11.238], [-0.907, 3.044, -11.024], [-5.246, 0.432, -10.979], [-7.136, 1.165, -10.345], [-7.712, 3.676, -10.17], [-11.448, 4.287, -10.071], [-3.235, 2.671, -9.652], [-3.542, 0.71, -9.472], [-9.854, 0.273, -9.32], [-12.91, 0.325, -9.294], [-5.912, 3.371, -9.369], [-8.951, 2.215, -9.258], [-12.922, 2.218, -9.027], [-10.829, 2.844, -8.704], [-3.242, 3.291, -7.619], [-3.353, 0.063, -7.584], [-8.185, 1.365, -7.452], [-6.602, 0.293, -7.372], [-6.429, 3.594, -7.421], [-0.081, 5.083, -7.347], [-9.649, 5.018, -7.306], [-0.107, 3.127, -7.291], [-1.736, 0.592, -6.583], [-11.332, 0.584, -6.576], [-4.906, 0.777, -6.567], [-8.245, 3.196, -6.6], [-11.301, 2.57, -6.586], [-4.89, 2.758, -6.557], [-1.757, 2.566, -6.466], [-4.84, 0.042, -4.69], [-4.85, 3.29, -4.68], [-1.63, 0.006, -4.66], [-1.635, 3.256, -4.658], [-11.347, -0.017, -4.68], [-11.318, 3.22, -4.721], [-8.108, -0.084, -4.447], [-8.073, 3.213, -4.643], [-6.478, 2.62, -3.74], [-6.478, 0.64, -3.74], [-3.239, 2.62, -3.74], [-3.239, 0.64, -3.74], [0.0, 2.62, -3.74], [0.0, 0.64, -3.74], [-9.716, 2.62, -3.74], [-9.716, 0.64, -3.74], [-3.239, 0.008, -1.87], [-3.239, 3.253, -1.87], [0.0, 0.008, -1.87], [0.0, 3.253, -1.87], [-9.716, 0.008, -1.87], [-9.716, 3.253, -1.87], [-6.478, 0.008, -1.87], [-6.478, 3.253, -1.87], [-4.858, 2.62, -0.935], [-4.858, 0.64, -0.935], [-1.619, 2.62, -0.935], [-1.619, 0.64, -0.935], [-11.336, 2.62, -0.935], [-11.336, 0.64, -0.935], [-8.097, 2.62, -0.935], [-8.097, 0.64, -0.935], [-1.619, 0.008, 0.935], [-1.619, 3.253, 0.935], [-11.336, 0.008, 0.935], [-11.336, 3.253, 0.935], [-8.097, 0.008, 0.935], [-8.097, 3.253, 0.935], [-4.858, 0.008, 0.935], [-4.858, 3.253, 0.935], [-3.239, 2.62, 1.87], [-3.239, 0.64, 1.87], [0.0, 2.62, 1.87], [0.0, 0.64, 1.87], [-9.716, 2.62, 1.87], [-9.716, 0.64, 1.87], [-6.478, 2.62, 1.87], [-6.478, 0.64, 1.87], [0.0, 0.008, 3.74], [0.0, 3.253, 3.74], [-9.716, 0.008, 3.74], [-9.716, 3.253, 3.74], [-6.478, 0.008, 3.74], [-6.478, 3.253, 3.74], [-3.239, 0.008, 3.74], [-3.239, 3.253, 3.74], [-1.608, 2.604, 4.644], [-1.621, 0.627, 4.685], [-11.338, 2.613, 4.667], [-11.335, 0.631, 4.689], [-8.101, 2.617, 4.642], [-8.103, 0.643, 4.674], [-4.859, 2.619, 4.653], [-4.858, 0.641, 4.693], [-11.352, 5.167, 6.509], [-8.149, 5.226, 6.508], [-1.599, 5.162, 6.508], [-4.884, 5.232, 6.54], [-8.154, 3.253, 6.529], [-1.543, 3.191, 6.567], [-11.346, 3.192, 6.589], [-4.828, 3.245, 6.584], [-3.178, 2.531, 7.332], [-6.525, 0.729, 7.419], [-6.516, 2.7, 7.403], [-12.959, 0.55, 7.479], [-3.226, 0.532, 7.48], [-9.73, 2.525, 7.464], [-9.76, 0.546, 7.54], [-12.921, 2.571, 7.555], [-6.706, 0.189, 9.258], [-9.91, 5.045, 9.32], [-6.577, 3.547, 9.265], [-12.899, 0.435, 9.391], [-3.012, 0.432, 9.39], [-9.64, 3.047, 9.37], [-2.931, 2.528, 9.384], [-12.874, 2.45, 9.607], [-4.669, 3.022, 10.294], [-1.487, 4.993, 10.426], [-6.116, 1.544, 10.456], [-8.428, 0.466, 10.436], [-11.476, 4.991, 10.468], [-8.05, 2.54, 10.561], [-4.296, 4.931, 10.641], [-1.367, 3.073, 10.919], [-11.097, 2.826, 10.966], [-5.797, 1.379, 12.366], [-11.757, 5.271, 12.511], [-3.517, 2.401, 12.563], [-8.423, 5.275, 12.571], [-3.589, 5.007, 12.799], [-12.727, 2.683, 13.131], [-7.49, 2.775, 13.208], [-10.09, 2.606, 13.66], [-1.227, 5.051, 14.06], [-5.977, 5.022, 14.137], [-10.091, 5.218, 14.672], [-5.061, 2.51, 14.866], [-2.075, 2.468, 14.741], [-12.296, 3.87, 15.632], [-7.885, 3.87, 15.67], [-7.836, 1.253, 15.658], [-12.333, 1.25, 15.572], [-10.086, 2.529, 16.529], [-5.152, 5.149, 16.758], [-2.092, 5.141, 16.71], [-6.185, 2.538, 17.4], [-1.058, 2.543, 17.337], [-10.093, 5.167, 17.568], [-3.614, 2.534, 17.907], [-7.557, 5.159, 18.184], [-12.645, 5.174, 18.132], [-11.63, 2.568, 18.716], [-8.583, 2.544, 18.823], [-3.617, 5.159, 18.999], [-5.83, 3.814, 19.867], [-1.391, 3.861, 19.874], [-1.369, 1.25, 19.836], [-5.856, 1.207, 19.905]]}}], "notes_on_the_results": {"notes": ["in cell 1 one or more of the contact's atoms have at least four O neighbours, as in their oxide, which the mixed layer's thickness can miss; the barrier is that of this reacted interface", "in cell 1 the two interfaces together hold much more O than the semiconductor's formula gives, as the search could add and remove atoms; a real contact with less O to draw on could have another barrier", "at electron barriers under 0.37 eV the Fermi level is inside r²SCAN's own conduction band, whose electrons may hold the barrier up", "in its cell the two crystals have mixed, so the interface isn't abrupt: the barrier there is that of the mixed layer found, and not of the contact's own crystal and face, and the interface energy includes the heat of that reaction, as far as this thin cell and short search let it go", "the search could add or remove atoms at the chemical potentials given, as if from a reservoir, and the interface energy includes what that gained; had the two crystals been their only source, with pure elements left over, the same cells would give −0.09 J/m², or less if those elements reacted in turn"]}, "run_times": ["structure search with the learned potential PET-MAD (168 atoms): 972 s on 16 vCPUs (AMD EPYC).", "r²SCAN relaxation in our DFT code (168 atoms): 405 s on 16 vCPUs (AMD EPYC).", "r²SCAN single point in our DFT code (168 atoms): 622 s on 16 vCPUs (AMD EPYC)."]}